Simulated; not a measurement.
{"formula": "V2O3", "space_group": "R-3c", "property": "relaxed structure and ground state", "method": {"name": "revPBE", "program": "dft", "in_general": "The crystal is relaxed with density functional theory in a plane-wave PAW code, using revPBE, a GGA functional, with spin. DFT starts from a learned potential's guess (PET-MAD or PET-OMat) where that lies near the starting structure, and from the starting structure too where the guess goes far. A few collinear magnetic orders are tried wherever a moment survives, and the relaxation keeps the starting symmetry unless such an order lowers it. All this is at 0 K, for perfectly ordered crystals, without zero-point energy, spin–orbit coupling, a Hubbard U or long-range dispersion forces.", "caveats": ["The ground state's runs didn't search the filling of the open d or f shell, so a state of lower energy, perhaps with a gap, may have been missed."]}, "caution": "Some of these results are doubtful; see the notes after them.", "structure": {"cell": {"a": 4.939, "c": 14.341}, "sites": [["V", "12c", 0, 0, 0.1564], ["O", "18e", 0.319, 0, 0.25]], "relaxed_in": "revPBE", "starting_structure": "a measured one from the Crystallography Open Database", "before_relaxation": {"space_group": "R-3c", "cell": {"a": 4.942, "c": 14.016}, "sites": [["V", "12c", 0, 0, 0.1533], ["O", "18e", 0.3198, 0, 0.25]]}}, "values": {"volume_Å3_per_atom": 10.1, "density_g_per_cm3": 4.93, "formation_energy_eV_per_atom": -2.121, "band_gap_eV": 0.0, "magnetic_order": "antiferromagnetic", "net_spin_moment_μB_per_formula_unit": 0.0, "largest_atomic_spin_moment_μB": 1.22}, "measured": ["Measured at an unlisted temperature: a = 4.942 Å and c = 14.016 Å (Rozier et al., Zeitschrift für anorganische und allgemeine Chemie 628, 1236, 2002; COD 1532124). The relaxed volume is 2.2% larger. In the measured cell, the relaxed fractional coordinates put every atom within 0.05 Å of its measured place."], "notes_on_the_results": {"notes": ["Relaxed V₂O₃: space group R-3c, 10 atoms in the primitive cell, 10.10 Å³ per atom, 4.93 g/cm³", "Neighbours: V has 6 O (3 at 1.98 and 3 at 2.07 Å) [VO₆ octahedron, angles 82 to 95°]. O has 4 V (2 at 1.98 and 2 at 2.07 Å). The shortest V–V distance is 2.68 Å.", "Formation energy: −2.121 eV per atom, from bcc V (space group Im-3m) and O₂ molecules.", "Magnetism: undecided, since the states that were compared may fill their orbitals differently. The results here are for the one that ends lowest, which is antiferromagnetic, with no net moment. Spins are opposed in all of the V–V pairs at 2.68 Å and in 1/3 at 2.87 Å. The moments within atomic spheres, whose radii are about 0.4 of each atom's shortest bond and so grow with it, are V ±1.22 μB.", "This is the lowest state found from 17 collinear starts. On the structure relaxed from parallel spins, rougher runs with fewer k-points give the states these energies in meV per V, by the share of V–V pairs that are opposed: half at 2.77 Å, all at 2.92 Å and half at 3.74 Å, −43; all at 2.77 Å, half at 2.92 Å and half at 3.74 Å, −41; this order (all at 2.77 Å, 1/3 at 2.92 Å and 2/3 at 3.74 Å), −40; all at 2.77 Å, 2/3 at 2.92 Å and 1/3 at 3.74 Å, −38; parallel (1.5 μB on V), 0. With each relaxed and with the full k-points, this state lies 70 meV per V below parallel spins. The order that is lowest in the list ends 9.2 meV per V above this one. The list leaves out further states, from −31 up.", "This order drops a symmetry axis through the V ions, whose partly filled d level can then take a filling of its orbitals that parallel spins may have missed. So its difference from parallel spins may not be a coupling of the spins and isn't counted as one, and the order is in doubt.", "This order strains the crystal by up to 0.4% and shifts atoms by up to 0.04 Å, which is averaged out in the structure above. Before that averaging, V has 6 O at 1.96 to 2.09 Å.", "Band gap (revPBE): none, so it is a metal. The density of states at the Fermi level, averaged over about 0.1 eV, is 0.44 per eV per atom."], "on_the_method": {"caveats": ["This order drops a symmetry axis through the V ions, whose partly filled d level can then take a filling of its orbitals that parallel spins may have missed. So its difference from parallel spins may not be a coupling of the spins and isn't counted as one, and the order is in doubt."]}}, "run_times": {"this_calculation": ["revPBE single point, 21 runs: from 3 s (10 atoms, 200 k-points, light settings) to 40 s (10 atoms, 1,024 k-points, spin-polarised) on 4 vCPUs, summing to 5.2 min.", "revPBE single point, 3 runs (20 atoms, 512 k-points, spin-polarised): 55 to 80 s each on 16 vCPUs (AMD EPYC), summing to 3.2 min.", "revPBE relaxation, 5 runs (spin-polarised): from 44 s (10 atoms, 432 k-points, 7 steps) to 4.2 min (20 atoms, 200 k-points, 10 steps) on 16 vCPUs, summing to 12 min.", "revPBE single point with band energies (20 atoms, 512 k-points, bands at 324 k-points, spin-polarised): 96 s on 16 vCPUs (AMD EPYC).", "Together these used 4.9 vCPU-hours."]}}